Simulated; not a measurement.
{"formula": "BaTb2O4", "space_group": "Pnma", "property": "large polarons", "method": {"name": "r²SCAN, by Fröhlich's model and Feynman's solution of it, from the band masses, the Born charges and the vibrations at Γ", "program": "our DFT code", "known_error": "In our tests on six simple semiconductors and halides, the electrons' coupling lay within 20% of the value that follows from measurements in five (listed by Devreese, arXiv:cond-mat/0004497) and was half of it in CuCl (whose measured phonon we took from memory), and holes, edges of d or f bands and compounds of Pb, Bi or Po weren't tested; none of those tests used our PAW files with 4f in the core."}, "notes": ["With 4f held in the core, the band edges are those of the other electrons, and the real crystal may have a 4f level between them.", "Masses are in electron masses, at the polar phonons' energy from each band edge, and α is the Fröhlich coupling. The model leaves out short-range forces, which can trap a carrier whatever its α.", "The remaining notes are on the crystal's structure and ground state.", "Tb is calculated as trivalent, with its 4f electrons held in the core, so their moment and levels are left out. Its PAW file is pslibrary's, regenerated with an added f projector that was set by agreement with VASP.", "Tb's filled 4f level can really lie above the anions' bands, and narrow the gap greatly.", "The gap in r²SCAN is usually too narrow, unless a real 4f level lies inside it."], "caution": "The crystal's structure or ground state is in some doubt; see the notes after the results.", "values": {"electron_frohlich_coupling": 2.38, "electron_polaron_binding_meV": 152, "electron_polaron_mass_m_e": 1.1, "hole_frohlich_coupling": 4.78, "hole_polaron_binding_meV": 320, "hole_polaron_mass_m_e": null, "mean_longitudinal_polar_phonon_meV": 62}, "structure": {"cell": {"a": 10.44, "b": 3.476, "c": 12.169}, "sites": [["Ba", "4c", 0.2473, 0.25, 0.1487], ["Tb", "4c", 0.0749, 0.25, 0.3889], ["Tb", "4c", 0.0775, 0.25, 0.8904], ["O", "4c", 0.0706, 0.25, 0.5747], ["O", "4c", 0.29, 0.25, 0.8391], ["O", "4c", 0.3831, 0.25, 0.5183], ["O", "4c", 0.482, 0.25, 0.2827]], "relaxed_in": "r²SCAN", "starting_structure": "a calculated one from the Materials Project"}, "ground_state": {"method": "r²SCAN", "program": "our DFT code", "energy_above_hull_meV_per_atom": 0, "magnetic_order_without_4f_moments": "none"}, "notes_on_the_results": {"notes": ["ε∞ is 4.07 and ε₀ is 18.7, and 1/ε∞ − 1/ε₀, as a mean over directions, is 0.192. The longitudinal polar modes that screen most lie between 56 and 67 meV.", "Electrons, at Γ: the conductivity mass is 0.66, and α uses ⟨√m⟩² = 0.68. Summed over the polar modes, α is 2.38, and with a mean phonon of 62 meV the length √(ħ/2mω) is 9.5 Å. The polaron is bound by 152 meV, and its mass is 1.1.", "Holes, at Γ: the conductivity mass is 3.2, and α uses ⟨√m⟩² = 2.8. Summed over the polar modes, α is 4.78, and with a mean phonon of 62 meV the length √(ħ/2mω) is 4.7 Å. The polaron is bound by 320 meV, and its mass is 12. By direction and band, the masses run from about 1.8 to 6.2 or more, so one mass stands for them only roughly. So heavy a carrier, with so short a length, may really be a small polaron, which this model doesn't describe. The band is no ellipsoid, and by a rough estimate its warping could change the polaron's mass by over a fifth. So the polaron's mass counts as no value.", "Each band within 0.12 eV of an edge is calculated out to 0.4 Å⁻¹ from it, and interpolated smoothly between the calculated directions. The conductivity mass is from the carriers' mean squared speed in those bands, by Boltzmann's weights. Their kT is set to two fifths of the phonons' energy, so that a parabolic band's current would be carried at that energy.", "For the coupling and the range of masses, a band is taken as a parabola in each direction, which understates α and the polaron's mass where it flattens further out. Where it doesn't reach the phonons' energy, the parabola is fitted where it comes nearest to that, and is rough. In the coupling, a split-off band counts by its Boltzmann factor at 300 K, or is left out if it's over 0.04 eV away and flat in some direction. A polaron's mass is the conductivity mass times the factor that Feynman's whole solution gives for the ellipsoid that best fits its band.", "The remaining notes are on the crystal's structure and ground state.", "Learned potentials relaxed some other structures of this formula and put them higher, and DFT didn't calculate them, so one may still be lower."]}, "run_times": {"this_property": ["Our DFT code, r²SCAN DFPT Γ-point phonons, permittivity and Born charges with their ground state (28 atoms, 24 k-points, 24-point k-mesh for the field's response in a reduced basis): 11 min on 16 vCPUs (AMD EPYC).", "Our DFT code, r²SCAN single point with band energies (28 atoms, 24 k-points, bands at 56 k-points): 16 s on 16 vCPUs (AMD EPYC).", "Our DFT code, r²SCAN single point with band energies (28 atoms, 24 k-points, bands at 169 k-points): 78 s on 16 vCPUs (Intel Xeon).", "Together these used 3.2 vCPU-hours."]}}